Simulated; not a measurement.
{"formula": "LaPdSbO6", "space_group": "P312", "property": "point defect", "of": {"defect": "Pr on La's site"}, "method": {"name": "HSE06 supercell at one k-point, with the atoms held where r²SCAN left them after a search in PBEsol, and corrected for its size, with the 4f electrons of Pr held in the core, as many as Pr³⁺ has", "program": "VASP 6.6.1, with our DFT code for the band gap and the permittivities, and pydefect 0.10.1 for the correction", "known_error": "This sort of defect wasn't checked systematically, but donors' levels deeper than 0.1 eV were 0.3 eV from measured ones on average, and anion vacancies' 0.5 eV; any level at which the 4f shell of Pr gains or loses an electron is missing, and so is any charge that needs one."}, "notes": ["Charges from +2 to −2 were calculated, in a supercell of 72 atoms whose images lie 10.5 Å apart. There, at one mean-value k-point, away from Γ, VASP relaxed 16 defect structures with PBEsol, and then, with r²SCAN, the best at each charge that the defect held. A relaxation stops, often at its first step in the second functional, once it is predicted to gain under 4 meV more in the first or 8 meV in the second, and that gain is counted. One that runs out of steps may have up to 50 meV left. The size correction (after Kumagai and Oba) uses a static permittivity of 12.9 to 15.3 by axis.", "An electron that might trap itself beside it wasn't sought.", "The remaining notes are on the crystal's structure and ground state.", "In our tests on compounds of Rh, Ir, Pd, Pt or Au with oxygen or a halogen, the gap in r²SCAN was typically 30 to 50% narrower than HSE06's, which may itself be too wide."], "caution": "Some of these results are doubtful; see the notes after them.", "structure": {"cell": {"a": 5.232, "c": 5.237}, "sites": [["La", "1a", 0, 0, 0], ["Pd", "1d", "1/3", "2/3", 0.5], ["Sb", "1f", "2/3", "1/3", 0.5], ["O", "6l", 0.3673, 0.0014, 0.7107]], "relaxed_in": "r²SCAN", "starting_structure": "a calculated one, made by putting other elements into a structure from the Materials Project or the Crystallography Open Database and relaxing it with the learned potential PET-OMat"}, "values": {"stable_charges": null, "transition_levels": null}, "ground_state": {"method": "r²SCAN", "program": "our DFT code", "energy_above_hull_meV_per_atom": 0, "magnetic_order": "none"}, "notes_on_the_results": {"notes": ["VASP then ran HSE06 on two of the defect's structures and on the perfect cell, with the atoms held. Those are the states that were stable in r²SCAN or might become so, and the hybrid hasn't tested any other charge. The valence-band top is the perfect cell's highest level, moved by r²SCAN's step from its k-point to the true top, and the gap of 3.6 eV is HSE06's by our DFT code. These values leave out spin–orbit coupling, which narrows the ground state's gap by 0.05 eV.", "Its levels in HSE06 aren't settled, since the study in r²SCAN, with self-interaction taken out, traps a hole on it, and the hybrid binds it less than that study does, and by under 0.6 eV if at all, on a structure from that study.", "Counting from the valence-band top, the study from r²SCAN's energies, in the same gap, has (+1/0) at 0.39 eV. That study's energy at a charge of +1 isn't plain r²SCAN's, whose self-interaction tends to spread a carrier. The trapped hole's energy is taken from its orbital, as calculated in the same structure without that carrier. Not all of that study's levels are settled.", "These further numbers aren't settled. By HSE06's own states, at +1 and 0, (+1/0) lies 0.21 eV above the valence-band top. The energy of so spread a hole depends on the cell. At its one k-point, the perfect crystal's highest filled level lies 0.04 eV below the valence-band top, and the hole gains up to 0.13 eV by exchange with itself."]}, "run_times": {"this_property": ["Our DFT code, r²SCAN single point (9 atoms, 81 k-points): 6 s on 4 vCPUs (AMD EPYC).", "Our DFT code, HSE06 single point with band energies (9 atoms, 81 k-points, bands at 7 k-points): 1.8 min on 16 vCPUs (AMD EPYC).", "Our DFT code, r²SCAN single point with band energies (9 atoms, 6×6×6 k-mesh, bands at 4 k-points): 10 s on 4 vCPUs (AMD EPYC).", "Our DFT code, r²SCAN DFPT Γ-point phonons, permittivity and Born charges with their ground state (9 atoms, 5×5×5 k-mesh, further k-points of its own for the field's response): 99 s on 4 vCPUs (Intel Xeon Platinum 8259CL).", "pydefect, finite-size charge corrections, 17 runs: 2 to 4 s each on 4 vCPUs, summing to 41 s.", "Its runs, timed or not, include those on the perfect crystal, and the semilocal search for the defect's structures."]}}